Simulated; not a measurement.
{"formula": "CuIn5Se8", "space_group": "P-42m", "property": "orbital make-up of the electronic states", "method": {"name": "r²SCAN+rVV10, with Löwdin's projections of the states", "program": "our DFT code", "known_error": "In our tests on 61 crystals, our DFT code and VASP agreed within 0.05 eV on a centre and 1 point on a share nine times in ten, but another choice of orbitals often changes a share by 10 to 60% of itself, and typically moves a centre by 0.1 eV, or by 0.3 for an early metal's d and 0.7 for a metal's p."}, "notes": ["Our DFT code projects the states on free atoms' orbitals, made orthogonal by Löwdin's method, and our own script averages over energy, so counts and shares are approximate.", "A shell's centre is the mean energy of the middle 80% of its filled states, over all its element's atoms, and its marks are the means around their 10% and 90% points. Its count includes its share of the bonds, so a formally empty shell has one too.", "Energies are from the valence-band top, and states are counted down to −12 eV, or −17 for In 5s, In 5p and Se 4p. A shell may have gaps between its marks, so its centre is a mean and needn't be a level. Weight in a distant band can pull a mark far out, and the centre too.", "The shares of the highest filled and the lowest empty state are means over any states that are degenerate with them. Those within 0.3 eV can differ, since a flatter band nearby can outweigh that state.", "The rest of the states lies in shells that aren't named, such as most elements' outer s, or in no orbital, as between the atoms. Most metals' empty p shells aren't projected on, so their neighbours' counts and shares take in part of that weight.", "These states are calculated without spin–orbit coupling, which would split In 5p and Se 4p.", "The remaining notes are on the crystal's structure and ground state.", "r²SCAN+rVV10 puts Cu's and Ag's filled d levels too high, so such a compound's gap is typically 0.6 to 1.1 eV too narrow, and can close."], "caution": "Some of these results are doubtful; see the notes after them.", "values": {"filled_shells": {"Cu 3d": {"electrons_per_atom": 9.8, "centre_eV": -1.21, "lower_mark_eV": -2.8, "upper_mark_eV": -0.2}, "In 5s": {"electrons_per_atom": 1.0, "centre_eV": -6.47, "lower_mark_eV": -12.6, "upper_mark_eV": -3.9}, "In 5p": {"electrons_per_atom": 1.6, "centre_eV": null, "lower_mark_eV": null, "upper_mark_eV": -1.9}, "Se 4p": {"electrons_per_atom": 4.5, "centre_eV": -3.0, "lower_mark_eV": -5.7, "upper_mark_eV": -1.1}}, "shares_within_0.3_eV_of_the_valence_band_top_percent": {"Cu 3d": 46, "Se 4p": 46, "In 5p": 3, "In 5s": 1, "the rest": 3}, "shares_within_0.3_eV_of_the_conduction_band_bottom_percent": {"In 5s": 38, "Se 4p": 38, "Cu 3d": 4, "In 5p": 2, "the rest": 18}, "shares_of_the_highest_filled_state_percent": {"Se 4p": 56, "Cu 3d": 38, "In 5p": 4, "the rest": 2}, "shares_of_the_lowest_empty_state_percent": {"In 5s": 43, "Se 4p": 34, "Cu 3d": 3, "the rest": 20}}, "structure": {"cell": {"a": 5.78, "c": 11.51}, "sites": [["Cu", "1a", 0, 0, 0], ["In", "1b", 0.5, 0.5, 0.5], ["In", "4m", 0, 0.5, 0.2378], ["Se", "4n", 0.2263, 0.2263, 0.3842], ["Se", "4n", 0.2583, 0.2583, 0.8963]], "relaxed_in": "r²SCAN+rVV10", "starting_structure": "a calculated one from the Materials Project"}, "ground_state": {"method": "r²SCAN+rVV10", "program": "our DFT code", "energy_above_hull_meV_per_atom": 1, "magnetic_order": "none"}, "notes_on_the_results": {"notes": ["Part of In 5p lies far down, among the s bands, which pull its lower mark down to −13.3 eV, and can pull its centre too, which comes out at −5.63 eV, so neither is given as a value.", "At the conduction-band bottom the band is so light that few k-points lie near it, so the shares within 0.3 eV of it may be off by 10 points."]}, "run_times": {"this_property": ["Our DFT code, r²SCAN+rVV10 single point with density of states (14 atoms, 75 k-points, 500-point k-mesh for the density of states): 43 s on 16 vCPUs (AMD EPYC)."]}}